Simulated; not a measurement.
{"formula": "MgBeS2", "space_group": "I-42d", "property": "point defect", "of": {"defect": "Be on Mg's site"}, "method": {"name": "r²SCAN supercell at one k-point, searched from several starting structures in PBEsol, corrected for its size, and set against HSE06's band edges", "program": "VASP 6.6.1, with our DFT code for the band edges and the permittivity, and pydefect 0.10.1 for the correction", "known_error": "This sort of defect wasn't checked systematically, but donors' levels deeper than 0.1 eV were 0.4 eV from measured ones on average, and anion vacancies' 0.6 eV, and localised holes were up to 0.8 eV too deep; formation energies were 0.5 eV off for Schottky and Frenkel pairs, nearly all in halides, and a like calculation of neutral oxygen vacancies was 0.8 eV off."}, "notes": ["Charges from +2 to −2 were calculated, in a supercell of 48 atoms whose images lie 9.9 Å apart. There, at one mean-value k-point, away from Γ, VASP relaxed 18 defect structures with PBEsol, and then, with r²SCAN, the best at each charge that the defect held. A relaxation stops, often at its first step in the second functional, once it is predicted to gain under 4 meV more in the first or 8 meV in the second, and that gain is counted. One that runs out of steps may have up to 50 meV left. The size correction (after Kumagai and Oba) uses a static permittivity of 7.1 to 7.4 by axis.", "The remaining notes are on the crystal's structure and ground state.", "The gap in r²SCAN is typically 20 to 30% too narrow, by our tests."], "caution": "Some of these results are doubtful; see the notes after them.", "structure": {"cell": {"a": 5.361, "c": 10.105}, "sites": [["Mg", "4a", 0, 0, 0], ["Be", "4b", 0, 0, 0.5], ["S", "8d", 0.2986, 0.25, 0.125]], "relaxed_in": "r²SCAN", "starting_structure": "a calculated one from the Alexandria database"}, "values": {"host_band_gap_eV": 4.18, "stable_charges": [2, 1, 0], "transition_levels": [{"charges": "+2/+1", "above_valence_band_eV": null, "below_conduction_band_eV": null}, {"charges": "+1/0", "above_valence_band_eV": 0.23, "below_conduction_band_eV": 3.95, "kind": "hole localised at the defect"}], "formation_energy_with_fermi_level_at_valence_band_top_eV": {"+2": 0.06, "+1": 0.07, "0": 0.3, "-2": 9.3}, "formation_energy_with_fermi_level_in_mid_gap_eV": 0.3, "growth_for_these_energies": {"favours_the_defect": "most", "chemical_potentials_from_elements_at_0_K_eV": {"Be": -2.44, "Mg": -3.35}, "in_equilibrium_with": ["the phases into which the crystal would decompose, in its place", "solid BeS from the Materials Project", "solid MgS from the Materials Project"]}, "unpaired_electrons": {"+2": 0, "+1": 1, "0": 0}, "capture_of_a_carrier": {"charge_before": 1, "captures": "electron", "zero_phonon_line_eV": 3.95, "relaxation_energy_eV": 1.18, "mean_phonon_energy_meV": 35, "huang_rhys_factor": 33.3, "classical_barrier_to_nonradiative_capture_eV": 1.62, "emission_peak_if_radiative_eV": 2.77, "emission_width_at_300_K_eV": 0.62}}, "ground_state": {"method": "r²SCAN", "program": "our DFT code", "energy_above_hull_meV_per_atom": 63, "magnetic_order": "none"}, "notes_on_the_results": {"notes": ["Aligned by the mean electrostatic potential, HSE06's valence-band top lies 0.44 eV below r²SCAN's, and its conduction-band bottom 0.08 eV above r²SCAN's, whose gap is 3.66 eV with the supercell's settings. Unless it is said below, a deep level stays put while those edges move, so its depth changes by that edge's shift.", "The level (+2/+1) isn't settled, since if the localised hole comes out too deep, it comes out too near the valence band. The crossing (+2/0) doesn't depend on that, and lies 0.12 eV above the valence-band top. At the level (+1/0) the hole is localised on a single S (one with 3 Be and 1 Mg neighbours). Its energy is taken from the orbital that it empties, in the distorted cell with that orbital filled, since r²SCAN would spread it out, and moves with the valence-band top from r²SCAN to HSE06. No negative state was found to be stable in the gap (though the crossing (0/−2) lies only 0.32 eV inside the conduction band).", "At a charge of 0, it has 4 S at 2.19 Å, where Mg had 4 S at 2.44 Å. At a charge of +2, it has 4 S at 2.11 to 2.31 Å, where Mg had 4 S at 2.44 Å, and lies 0.3 Å off the site, and one S atom has moved 1.0 Å off its site, and two S have formed a bond of 2.12 Å. At a charge of +1 the defect has the localised hole. 62% of its orbital is on one S, with 14% on another S nearby. The first S's 3 bonds to Be, of 2.18 Å, change by between −0.02 and +0.90 Å, and its bond to Mg, of 2.45 Å, lengthens by 0.03 Å. The S moves 0.47 Å relative to those neighbours.", "At a charge of −2 it or the atoms near it can rearrange, but the best such structure that was found misses being stable by 0.64 eV where it comes nearest: it has 3 S at 2.09 to 2.18 Å and 2 Be at 2.21 Å, where Mg had 4 S at 2.44 Å (of which 1 S is now 3.35 Å away), and lies 0.9 Å off the site, and 2 Be atoms have moved 1.0 Å towards the defect's site.", "These energies put the crystal 63 meV per atom above its competing phases of other formulas, so it is taken as level with them, which narrows the chemical potentials' range or fixes them.", "At a charge of +1 the defect can capture an electron from the conduction-band bottom, which frees 3.95 eV. The atoms then move, by 3.0 amu^½ Å in mass-weighted distance, and give 1.18 eV to phonons, so the emission peaks at 2.77 eV. Of that relaxation, 0.17 eV is the correction for the cell's size, mostly for the ions' polarisation beyond it. The motion and its forces are only those within the cell. By the forces that set off that motion, the phonons' mean energy is 35 meV, and so the Huang–Rhys factor is 33. That makes the band 0.48 eV wide at half its height in the cold, and 0.62 eV at 300 K. The two states' parabolas cross 1.6 eV up, which is the classical barrier to capture without light. Any error in HSE06's gap passes into these energies. Stiff modes rule the phonons' mean energy, so the Huang–Rhys factor is a lower bound. In our tests in GaN, this method's emission peaks were 0.15 to 0.9 eV too low.", "These numbers aren't settled, and are only for information. Counted from the valence-band top, the runs put the level (+2/+1) at 0.01 eV.", "No growth is in equilibrium with so unstable a crystal. Its own atoms' chemical potentials are on average 0.06 eV higher than those that are used, and one element's may be many times that, which would shift the formation energies, but not the levels.", "The charge +1 is stable by only 0.11 eV, which is within this method's error, so it may not be stable at all. An electron that might trap itself beside it wasn't sought. This Be has no valence electron left to give once the defect's charge is 0, so at +2 the further holes are on the host's atoms. Only the nearest neighbours are listed, so longer bonds may be left out. HSE06 often makes so wide a gap too narrow, by a few tenths of an eV or, in the widest, by over 2 eV, so levels may lie further from one edge or both than is given, and one just inside the true gap may be missed. The edges' error also passes into the formation energies of charged states, and of those with a shallow or localised carrier."]}, "run_times": {"this_property": ["Our DFT code, r²SCAN single point (8 atoms, 75 k-points): 3 s on 4 vCPUs (Intel Xeon 6975P-C).", "Our DFT code, HSE06 single point (8 atoms, 32 k-points): 5 s on 16 vCPUs (AMD EPYC).", "Our DFT code, r²SCAN single point with band energies (8 atoms, 147 k-points, bands at 4 k-points): 3 s on 4 vCPUs (Intel Xeon 6975P-C).", "Our DFT code, r²SCAN DFPT Γ-point phonons, permittivity and Born charges with their ground state (8 atoms, 75 k-points, further k-points of its own for the field's response): 24 s on 4 vCPUs (AMD EPYC).", "pydefect, finite-size charge corrections, 19 runs: 1 to 3 s each on 4 vCPUs, summing to 42 s.", "Its runs, timed or not, include those on the perfect crystal, and any on an element, but not those behind its hull of competing phases."]}}